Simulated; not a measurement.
{"formula": "Y3NiGa2Al3", "space_group": "P-62m", "property": "relaxed structure and formation energy", "method": {"name": "r²SCAN", "program": "dft", "known_error": "On alloys and other crystals with few anions or none in our tests, it missed measured formation enthalpies by 0.05 eV per atom and volumes by 1.5% on average. Its competing phases and elements may have used any of our builds. Put on one zero, their energies agreed within 0.13 meV per atom in nine of ten, but about one magnetic run in fifty ended in another state."}, "notes": ["A learned potential took the relaxation's first steps, and DFT finished it. No distortion of lower symmetry was looked for, except any that an order of spins or orbitals brings, so the crystal may be unstable against one.", "The hull is built from a list of measured and predicted phases of these elements, in the same method. Most of those were relaxed by a learned potential and then loosely by DFT, which in a few left the potential's cell as it was.", "In our tests the cohesive energies of 22 transition metals missed by 0.4 eV per atom on average, and a compound carries its elements' errors in proportion.", "The states at the Fermi level are averaged over about 0.1 eV.", "Our list of phases has no other structure of this formula, so none was compared."], "structure": {"cell": {"a": 6.908, "c": 4.235}, "sites": [["Y", "3f", 0.4076, 0, 0], ["Ni", "1a", 0, 0, 0], ["Ga", "2d", "1/3", "2/3", 0.5], ["Al", "3g", 0.7697, 0, 0.5]], "relaxed_in": "r²SCAN", "before_relaxation": {"source": "a guess, made by putting other elements into another crystal's structure, and relaxing or resizing it with learned potentials", "space_group": "P-62m", "cell": {"a": 6.901, "c": 4.228}, "sites": [["Y", "3f", 0.4093, 0, 0], ["Ni", "1a", 0, 0, 0], ["Ga", "2d", "1/3", "2/3", 0.5], ["Al", "3g", 0.7696, 0, 0.5]]}}, "values": {"formation_energy_eV_per_atom": -0.742, "energy_above_hull_meV_per_atom": 0, "cohesive_energy_eV_per_atom": 4.46, "band_gap_eV": 0.0, "states_at_fermi_level_per_eV_per_atom": 0.27, "unenhanced_sommerfeld_coefficient_mJ_per_K2_per_mol_of_atoms": 0.63, "density_g_per_cm3": 5.18, "volume_Å3_per_atom": 19.45, "magnetic_order": "none", "dimensions_of_bonding": 3, "is_polar": false, "nearest_neighbours_Å": {"Ni–Al": 2.65, "Ga–Al": 2.73, "Y–Ni": 2.82}, "neighbours": {"Y": "1 Ni at 2.82 Å, 4 Ga at 2.98 Å, 6 Al (4 at 3.23 and 2 at 3.28 Å) and 4 Y at 3.63 Å", "Ni": "6 Al at 2.65 Å and 3 Y at 2.82 Å", "Ga": "3 Al at 2.73 Å and 6 Y at 2.98 Å", "Al": "2 Ni at 2.65 Å, 2 Ga at 2.73 Å, 2 Al at 2.76 Å and 6 Y (4 at 3.23 and 2 at 3.28 Å)"}, "shortest_distances_of_other_pairs_Å": {"Ga–Ga": 3.99}, "lowest_mixture_of_other_formulas": [{"formula": "YNiAl2", "space_group": "Cmcm", "share_of_atoms": 0.444, "formation_energy_eV_per_atom": -0.681, "structure_is_from": "the Materials Project"}, {"formula": "YGa", "space_group": "Cmcm", "share_of_atoms": 0.222, "formation_energy_eV_per_atom": -0.764, "structure_is_from": "the Materials Project"}, {"formula": "YAl2", "space_group": "Fd-3m", "share_of_atoms": 0.167, "formation_energy_eV_per_atom": -0.581, "structure_is_from": "the Materials Project"}, {"formula": "YGa2", "space_group": "P6/mmm", "share_of_atoms": 0.167, "formation_energy_eV_per_atom": -0.773, "structure_is_from": "the Materials Project"}], "energy_above_that_mixture_meV_per_atom": -44}, "notes_on_the_results": {"notes": ["The formation energy is relative to hcp Y (ferromagnetic in r²SCAN, unlike the real metal; the moments lower that metal by about 40 meV per Y atom), ferromagnetic fcc Ni, α-Ga and fcc Al.", "The relaxed crystal is itself among the listed phases, one built by analogy with a form of Y₃NiAl₃Si₂.", "No lower state came from starting with parallel spins.", "Its electrons could fill whole bands, but these overlap the next by at least 0.78 eV."]}, "run_times": {"relaxation_and_ground_state": ["The learned potential PET-OMat, first guess at the structure, which DFT may not use (9 atoms): 7 s on 4 vCPUs (AMD EPYC).", "r²SCAN single point, 5 runs (9 atoms): from 9 s (225 k-points, light settings) to 17 s (225 k-points, spin-polarised, light settings) on 4 vCPUs (AMD EPYC), summing to 72 s.", "r²SCAN relaxation (9 atoms, 324 k-points, 5 steps): 25 s on 4 vCPUs (AMD EPYC).", "r²SCAN relaxation (9 atoms, 588 k-points, 3 steps): 9 s on 16 vCPUs (AMD EPYC).", "r²SCAN single point with band energies (9 atoms, 324 k-points, bands at 134 k-points): 8 s on 16 vCPUs (AMD EPYC).", "Together these used 11 vCPU-minutes."]}}